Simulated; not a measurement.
{"formula": "Mg4NiPt3", "space_group": "I4/mmm", "property": "optical response and colour of a metal", "method": {"name": "r²SCAN", "program": "dft", "known_error": "In our tests on 21 metals, its reflectance near 633 nm missed the measured one by 4 percentage points in the median, but by 19 to 28 in copper, TiN and AuAl₂, and in an earlier test by 38 in VN."}, "notes": ["The spectrum is that of independent particles, without local fields or spin–orbit coupling. The free electrons' damping isn't calculated, but taken as 0.1 eV. The transitions between bands are smeared by 0.1 eV, and their lifetimes, which would smooth peaks and dips, are left out.", "A reflectance is a flat surface's at normal incidence, and the colour is that of its mirror reflection in daylight. They and ε are means over polarisations. The film is free-standing and has that mean ε, and the sunlight is AM1.5G. The sphere is far smaller than the wavelength, and a value for a range is a mean over photon energy.", "The lowest plasmon is taken as the first energy at which ε₁ rises through zero with an ε₂ under 2, or under 5 if that zero is sharp. The strongest peak of energy loss can lie far higher. Over 8 eV ε₁ often grazes zero, so the plasmon can be many eV wide, and another zero could have counted. Its energy hasn't been tested against measurement."], "values": {"unscreened_plasma_energy_of_free_electrons_eV": 6.51, "least_unscreened_plasma_energy_over_polarisations_eV": 5.45, "polarisation_of_plasmon_and_onset": "across c", "lowest_plasmon_eV": 15.58, "interband_onset_eV": null, "reflectance_percent": {"450 nm": 62, "550 nm": 66, "633 nm": 68, "650 nm": 68}, "permittivity_at_633_nm": {"ε1": -12, "ε2": 16}, "interband_ε2": {"0.5 eV": 47, "0.75 eV": 30, "1 eV": 25, "1.25 eV": 22, "1.5 eV": 19, "2 eV": 15, "3 eV": 7.7, "5 eV": 4.9}, "plasmonic_quality_−ε1/ε2_at_633_nm": 0.72, "colour_CIELAB": {"L*": 85, "a*": 0, "b*": 4, "C*": 4}, "sunlight_absorbed_by_an_opaque_piece_percent": 28, "daylight_through_a_10_nm_film_percent": 28, "width_of_hyperbolic_range_eV": 0.0, "absorption_of_a_small_sphere_in_water_um2_per_um3": {"400 to 700 nm": 21, "700 to 1350 nm": 4.1}, "mean_interband_ε2_from_800_to_2500_nm": 27}, "structure": {"cell": {"a": 4.475, "c": 12.03}, "sites": [["Mg", "8g", 0, 0.5, 0.1237], ["Ni", "2a", 0, 0, 0], ["Pt", "2b", 0, 0, 0.5], ["Pt", "4e", 0, 0, 0.2471]], "relaxed_in": "r²SCAN", "starting_structure": "a calculated one from the Alexandria database"}, "ground_state": {"method": "r²SCAN", "program": "dft", "energy_above_hull_meV_per_atom": 42, "magnetic_order": "none"}, "notes_on_the_results": {"notes": ["The free electrons' plasma energy is 6.51 eV (7.0 across c and 5.4 along c). The plasmon is given for light polarised across c, where the crystal conducts best. That polarisation's ε₁ first rises through zero at 6.73 eV, but with an ε₂ of 2.6 that is too damped to count as a plasmon. With such a loss a zero counts only if its width is under a fifth of its energy, and this one's width is 3.33 eV. The lowest zero that is sharp, or has little loss, is the plasmon at 15.58 eV.", "For light polarised across c, the ε₂ of the transitions between bands is already over 1 at 0.3 eV, the lowest energy that is looked at, so no onset is given. A clear window, in which it stays under 1 just above the plasmon, is looked for only where the plasmon lies under 5 eV.", "At 633 nm, depending on the polarisation, it reflects 70% across c and 64% along c, a contrast of 6 points.", "The absorption of a small sphere of it in water has no strong, clear peak between 0.5 and 5 eV, but rises to 98 μm² per μm³ by 5 eV. The sphere's plasmon needs ε₁ near −3.5 and a small ε₂.", "From 6.73 eV to 6.83 eV, ε₁ is negative for one polarisation and positive for another. But to count as hyperbolic it has to be larger in size than ε₂ in both, and no such range is 0.05 eV wide. Within that stretch it comes nearest at 6.79 eV, where ε is 0.10 + 2.6i across c and −0.12 + 2.4i along c."]}, "run_times": {"this_property": ["r²SCAN single point with independent-particle optics (8 atoms, 512 k-points, 118 bands, k·p interpolation between the k-points): 1.7 min on 4 vCPUs (AMD EPYC)."]}}